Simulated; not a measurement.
{"formula": "ScFeNiGe2", "space_group": "I-4m2", "property": "electric field gradients and quadrupole couplings", "method": {"name": "r²SCAN", "program": "our DFT code", "known_error": "In our tests on 74 crystals, none a known magnet or with a U, 83 quadrupole couplings lay typically 10% from the measured ones, but small ones can be far off, and in four salts with nearly degenerate d orbitals Fe's Mössbauer splittings were mostly 1.6 to 3 times too large."}, "notes": ["The gradients are for atoms at rest. Vzz is the tensor's principal value of largest size. A coupling is the size of eQVzz/h, for the isotope's tabulated quadrupole moment Q (Stone, IAEA, INDC(NDS)-0833, 2021).", "The gradient at Ni is less sure than the known error says. In our repeats of gradients over 0.3 × 10²¹ V/m² that passed our other checks, our DFT code's and VASP's sizes differed by over a quarter at 17 of 48 sites of Ni and 12 of 44 of Ir, against 4% of all others.", "The gradients are those of the magnetic state, whose order, uneven filling of the orbitals or slight distortion can give a site a gradient or an asymmetry that the structure's symmetry forbids. Where it makes a site's atoms differ, the largest is given. An NQR line leaves out the hyperfine field of that order, which would split it.", "The remaining notes are on the crystal's structure and ground state.", "r²SCAN puts the magnetic metals Cr, Fe and Co too low in energy beside many of their compounds, so one that has been made can seem unstable, most of all where that element is among its competing phases.", "r²SCAN can give a metal moments that are too large, or that the real one lacks, and can choose the wrong order."], "caution": "Some of these results are doubtful; see the notes after them.", "structure": {"cell": {"a": 3.87, "c": 10.201}, "sites": [["Sc", "2a", 0, 0, 0], ["Fe", "2c", 0, 0.5, 0.25], ["Ni", "2d", 0, 0.5, 0.75], ["Ge", "4e", 0, 0, 0.3816]], "relaxed_in": "r²SCAN", "starting_structure": "a calculated one from the Alexandria database"}, "values": {"sites": {"Sc": {"Vzz_1e21_V_per_m2": -0.58, "asymmetry": 0.31, "Vzz_axis": "along c", "isotope": "45Sc", "quadrupole_coupling_size_MHz": 3.08, "highest_NQR_line_MHz": 0.653}, "Fe": {"Vzz_1e21_V_per_m2": -2.94, "asymmetry": 0.19}, "Ni": {"Vzz_1e21_V_per_m2": 0.9, "asymmetry": 0.32, "isotope": "61Ni", "quadrupole_coupling_size_MHz": 3.53, "highest_NQR_line_MHz": 1.79}, "Ge": {"Vzz_1e21_V_per_m2": 4.33, "asymmetry": 0.9, "isotope": "73Ge", "quadrupole_coupling_size_MHz": 20.5, "highest_NQR_line_MHz": 3.19}}}, "ground_state": {"method": "r²SCAN", "program": "our DFT code", "energy_above_hull_meV_per_atom": 93, "magnetic_order": "antiferromagnetic"}, "notes_on_the_results": {"notes": ["At Fe, Ni and Ge, a coarser mesh of k-points may change the gradient by up to a quarter, or by 0.04 × 10²¹ V/m² where it is small.", "Where the asymmetry is near 1, Vzz's sign and axis say little.", "The remaining notes are on the crystal's structure and ground state.", "In its magnetic order, a distortion strains the crystal by up to 0.3%, which is averaged out in the structure that is given."]}, "run_times": {"this_property": ["Our DFT code, r²SCAN single point with electric field gradients, 2 runs (10 atoms, spin-polarised): 2.7 min (1,344 k-points) and 3.0 min (2,640 k-points) on 16 vCPUs."]}}